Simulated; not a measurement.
{"formula": "Pr7Ni3", "space_group": "P6_3mc", "property": "optical response and colour of a metal", "method": {"name": "r²SCAN", "program": "our DFT code", "known_error": "In our tests on 21 metals, its reflectance near 633 nm missed the measured one by 4 percentage points in the median, but by 19 to 28 in copper, TiN and AuAl₂, and in an earlier test by 38 in VN."}, "notes": ["The spectrum is that of independent particles, without local fields or spin–orbit coupling. The free electrons' damping isn't calculated, but taken as 0.1 eV. The transitions between bands are smeared by 0.1 eV, and their lifetimes, which would smooth peaks and dips, are left out.", "A reflectance is a flat surface's at normal incidence, and the colour is that of its mirror reflection in daylight. They and ε are means over polarisations. The film is free-standing and has that mean ε, and the sunlight is AM1.5G. The sphere is far smaller than the wavelength, and a value for a range is a mean over photon energy.", "The 4f electrons of Pr are held in the core, so every transition from or to them is missing.", "The lowest plasmon is taken as the first energy at which ε₁ rises through zero with an ε₂ under 2, or under 5 if that zero is sharp. The strongest peak of energy loss can lie far higher. Over 8 eV ε₁ often grazes zero, so the plasmon can be many eV wide, and another zero could have counted. Its energy hasn't been tested against measurement.", "The remaining notes are on the crystal's structure and ground state.", "Pr is calculated as trivalent, with its 4f electrons held in the core, so their moment and levels are left out. Its PAW file is pslibrary's, regenerated with an added f projector that was set by agreement with VASP."], "values": {"unscreened_plasma_energy_of_free_electrons_eV": 1.82, "least_unscreened_plasma_energy_over_polarisations_eV": 1.72, "polarisation_of_plasmon_and_onset": "along c", "lowest_plasmon_eV": 11.37, "interband_onset_eV": null, "reflectance_percent": {"450 nm": 60, "550 nm": 62, "633 nm": 60, "650 nm": 59}, "permittivity_at_633_nm": {"ε1": -4.6, "ε2": 23}, "interband_ε2": {"0.5 eV": 114, "0.75 eV": 67, "1 eV": 49, "1.25 eV": 37, "1.5 eV": 27, "2 eV": 23, "3 eV": 12, "5 eV": 4.8}, "plasmonic_quality_−ε1/ε2_at_633_nm": 0.2, "colour_CIELAB": {"L*": 83, "a*": -2, "b*": 1, "C*": 3}, "sunlight_absorbed_by_an_opaque_piece_percent": 35, "daylight_through_a_10_nm_film_percent": 20, "width_of_hyperbolic_range_eV": 0.0, "absorption_of_a_small_sphere_in_water_um2_per_um3": {"400 to 700 nm": 16, "700 to 1350 nm": 4.6}, "mean_interband_ε2_from_800_to_2500_nm": 53}, "structure": {"cell": {"a": 9.96, "c": 6.453}, "sites": [["Pr", "2b", "1/3", "2/3", 0], ["Pr", "6c", 0.126, 0.874, 0.219], ["Pr", "6c", 0.4621, 0.5379, 0.5332], ["Ni", "6c", 0.1886, 0.8114, 0.7716]], "relaxed_in": "r²SCAN", "starting_structure": "a calculated one from the Materials Project"}, "ground_state": {"method": "r²SCAN", "program": "our DFT code", "energy_above_hull_meV_per_atom": 6, "magnetic_order_without_4f_moments": "none"}, "notes_on_the_results": {"notes": ["The free electrons' plasma energy is 1.82 eV (1.7 across c and 2.0 along c). The plasmon is given for light polarised along c, where the crystal conducts best. With the transitions between bands, the lowest plasmon lies at 11.37 eV, where that polarisation's ε₁ rises through zero and ε₂, with the free electrons' part, is 0.77.", "For light polarised along c, the ε₂ of the transitions between bands is already over 1 at 0.3 eV, the lowest energy that is looked at, so no onset is given. A clear window, in which it stays under 1 just above the plasmon, is looked for only where the plasmon lies under 5 eV.", "At 633 nm, depending on the polarisation, it reflects 61% across c and 57% along c, a contrast of 4 points.", "The absorption of a small sphere of it in water has no strong, clear peak between 0.5 and 5 eV, but rises to 111 μm² per μm³ by 5 eV. The sphere's plasmon needs ε₁ near −3.5 and a small ε₂."]}, "run_times": {"this_property": ["Our DFT code, r²SCAN single point with independent-particle optics (20 atoms, 175 k-points, 251 empty bands, k·p interpolation between the k-points): 64 min on 16 vCPUs (Intel Xeon)."]}}